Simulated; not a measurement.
{"formula": "SrPd3Al2", "space_group": "P6/mmm", "property": "surface energy and work function", "of": {"face": "(1 0 -1 1)", "terminations": ["half a plane of Al, with Pd at 0.51 Å beneath it as cut", "half a plane of Al, with SrPd2 at 1.02 Å beneath it as cut"]}, "method": {"name": "r²SCAN on a slab", "program": "dft", "known_error": "In our r²SCAN tests, work functions were 0.2 eV too low on average and up to 0.7 (37 faces of 16 crystals), and five elements' mean surface energies within 21% of measurement; compounds' are untested."}, "notes": ["The surface stress is rough: in our test on one face of a metal, it went from 0.8 to 1.9 N/m with the mesh and the thickness.", "The cut leaves half of one plane on each side, and a face that ends in a whole plane can have very different values.", "The slab's two sides differ, so its energy and stress are their means, and any pair of numbers is in the order of the terminations.", "The slab is bare and stoichiometric. A learned potential (PET-OMat) chose its cut and starting positions, from which r²SCAN relaxed it, with its middle held. A reconstruction may have been missed, and no other thickness was tried."], "values": {"mean_surface_energy_J_per_m2": 1.39, "work_function_eV": [4.2, 3.54], "mean_tensile_surface_stress_averaged_over_directions_N_per_m": 0.6, "outer_atoms_move_out_from_slab_middle_A": [{"Al": -0.11}, {"Al": -0.05}]}, "structure": {"cell": {"a": 5.712, "c": 3.919}, "sites": [["Sr", "1a", 0, 0, 0], ["Pd", "3g", 0.5, 0, 0.5], ["Al", "2c", "1/3", "2/3", 0]], "relaxed_in": "r²SCAN", "starting_structure": "a calculated one from the Open Quantum Materials Database", "slab": {"atoms": 60, "thickness_A": 15.4, "surface_cell": {"a": 5.71, "b": 12.62, "gamma": 90.0}}}, "ground_state": {"method": "r²SCAN", "program": "dft", "energy_above_hull_meV_per_atom": 0, "magnetic_order": "none"}, "notes_on_the_results": {"notes": ["The cut breaks 16.6 Pd–Al (2.56 Å), 16.6 Sr–Pd (3.46 Å), 6.9 Sr–Al (3.30 Å), 5.5 Pd–Pd (2.86 Å) and 2.8 Sr–Sr (3.92 Å) bonds per nm², for the two new faces together.", "Another cut of this face gives 1.37 J/m², as the mean of its two sides.", "Another cut of this face gives 1.41 J/m²."]}, "run_times": {"this_property": ["The learned potential PET-OMat, first guess at the structure, which DFT may not use (6 atoms): 8 s on 4 vCPUs (Intel Xeon).", "The learned potential PET-OMat, screening and relaxations of candidate slabs, 4 runs (at most 112 atoms): from 32 s (1 face) to 3.2 min (11 faces) on 16 vCPUs, summing to 5.1 min.", "r²SCAN relaxation in a fixed cell, 7 runs (cell with vacuum): from 38 s (24 atoms, 49 k-points, 4 steps) to 3.2 min (60 atoms, 21 k-points, 4 steps) on 16 vCPUs (Intel Xeon), summing to 11 min.", "r²SCAN single point, 11 runs: from 18 s (24 atoms, 100 k-points, cell with vacuum) to 3.7 min (60 atoms, 48 k-points, cell with vacuum) on 16 vCPUs (Intel Xeon), summing to 15 min.", "r²SCAN single point, 3 runs (6 atoms): from 14 s (1,700 k-points) to 61 s (2,200 k-points) on 4 vCPUs (Intel Xeon), summing to 2.2 min.", "Together these used 8.4 vCPU-hours.", "These runs were for 7 cuts of its faces together."]}}